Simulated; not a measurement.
{"formula": "Li8NpSe6", "space_group": "R-3", "property": "effective masses", "method": {"name": "r²SCAN without spin–orbit coupling or phonons, as the bare bands' conductivity masses, averaged over each edge's carriers at 300 K", "program": "The DFT code and BoltzTraP2 26.3.1"}, "notes": ["A carrier's mass is the harmonic mean over directions.", "The distance to the next band is the least at one k-point, among the states within 0.1 eV of the edge.", "The masses are averaged over magnetic domains.", "The moments are held in their order, which a real crystal may have lost at 300 K. Another order, even of nearly the same energy, can halve or double a heavy mass.", "In reality an actinide's 5f bands are much changed by spin–orbit coupling and by correlation, which are left out, so the figures for any edge that is made of them are only a rough guide.", "The remaining notes are on the crystal's structure and ground state.", "A partly filled 5f shell has several states in r²SCAN, and a calculation can end in one that is up to 0.1 eV per atom above the lowest, with another gap and another ranking of the magnetic orders.", "The ground state's moments on neptunium are the spins alone, without the orbital moments that spin–orbit coupling brings. The real moments on neptunium, and their order, may be quite different, or they may vanish.", "r²SCAN puts the filled 5f levels of neptunium too high and the empty ones too low, so the real gap may be much wider than r²SCAN's.", "With spin–orbit coupling a gap in r²SCAN is usually too narrow, so it needn't be nearer the real one than the gap without.", "r²SCAN can choose the wrong magnetic order, or give one to a crystal that really has none."], "caution": "Some of these results are doubtful; see the notes after them.", "structure": {"cell": {"a": 7.174, "c": 20.128}, "sites": [["Li", "6c", 0, 0, 0.3365], ["Li", "18f", 0.0078, 0.3497, 0.877], ["Np", "3a", 0, 0, 0], ["Se", "18f", 0.0053, 0.3263, 0.0806]], "relaxed_in": "r²SCAN", "starting_structure": "a calculated one from the Alexandria database"}, "values": {"electron_mass_mₑ": 9.7, "electron_masses_by_direction_mₑ": {"in the ab plane": 14, "along c": 6.0}, "electron_density_of_states_mass_mₑ": 9.4, "effective_density_of_conduction_states_at_300_K_per_cm3": 7.2e+20, "distance_to_the_next_conduction_band_of_its_spin_eV": 0.0, "hole_mass_mₑ": 5.9, "hole_masses_by_direction_mₑ": {"in the ab plane": 7.4, "along c": 4.2}, "hole_density_of_states_mass_mₑ": 5.7, "effective_density_of_valence_states_at_300_K_per_cm3": 3.4e+20, "distance_to_the_next_valence_band_of_its_spin_eV": 0.0}, "ground_state": {"method": "r²SCAN", "program": "dft", "energy_above_hull_meV_per_atom": 3, "magnetic_order": "antiferromagnetic"}, "notes_on_the_results": {"notes": ["The gap of these bands, 1.48 eV, is well under HSE06's, 2.51, so their edges may be other states than the real ones, or have other shapes.", "The magnetic cell is twice as large as the crystal's primitive cell. That folds the bands, so the next band can be the same one, brought from another wavevector.", "The remaining notes are on the crystal's structure and ground state.", "The spins lie 7.2 Å or more apart and hardly couple, so they would be paramagnetic at all but the lowest temperatures.", "The ground state's band edges weren't searched for again with spin–orbit coupling, so its gap with that may be too wide."], "on_the_method": {"known_error": "We have no test on magnets or on bands as narrow as its electrons' and holes', whose masses depend strongly on the functional, and whose real carriers often hop as small polarons."}}, "run_times": {"this_property": ["r²SCAN single point with band energies, 5 runs (30 atoms, 100 k-points, spin-polarised): from 69 s (bands at 46 k-points) to 7.7 min (bands at 320 k-points) on 16 vCPUs, summing to 27 min.", "BoltzTraP2, band interpolation and Boltzmann transport (30 atoms, 22 bands, 354 irreducible k-points): 7 s on 4 vCPUs (Intel Xeon).", "Together these used 7.2 vCPU-hours."]}}